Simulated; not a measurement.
{"formula": "CaPtIn", "space_group": "Pnma", "property": "Bader charges", "method": {"name": "r²SCAN, with Bader's analysis of the density", "program": "our DFT code", "known_error": "In our tests on over 100 crystals, our DFT code's and VASP's mean charges of an element differed by 0.01 e in the median, and by about 0.3 e at most, in perchlorates, where our DFT code's match a calculation with all the electrons."}, "notes": ["A Bader charge is not an oxidation state: in a salt it's usually smaller, and in an alloy it also counts how the atoms share the space.", "Our own script averages the atoms' charges, and gives any maximum of the density on a bond between two like atoms of a non-metal or metalloid to those atoms.", "Electrons between the atoms, as in an electride, count as an atom's unless the density has a maximum there.", "The values leave out spin–orbit coupling."], "structure": {"cell": {"a": 7.283, "b": 4.389, "c": 8.403}, "sites": [["Ca", "4c", 0.0307, 0.25, 0.1775], ["Pt", "4c", 0.2685, 0.25, 0.8767], ["In", "4c", 0.1487, 0.25, 0.5649]], "relaxed_in": "r²SCAN", "starting_structure": "a measured one from the Crystallography Open Database"}, "values": {"mean_charges_e": {"Ca": 1.4, "Pt": -1.66, "In": 0.26}, "mean_basin_volumes_Å3": {"Ca": 13.9, "Pt": 31.1, "In": 22.2}}, "ground_state": {"method": "r²SCAN", "program": "our DFT code", "energy_above_hull_meV_per_atom": 0, "magnetic_order": "none"}, "run_times": {"this_property": ["Our DFT code, r²SCAN single point with Bader charges (12 atoms, 320 k-points): 47 s on 4 vCPUs (AMD EPYC)."]}}